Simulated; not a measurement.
{"formula": "La5Sn3N", "space_group": "P6_3/mcm", "property": "Mössbauer parameters", "of": {"nucleus": "119Sn"}, "method": {"name": "r²SCAN", "program": "dft", "known_error": "In our tests its isomer shifts missed 27 measured ones by 0.12 mm/s on average, and its splittings were typically a quarter off, and too large for tin(II)."}, "notes": ["The parameters are for atoms at rest. Velocities are for the γ ray of 23.87 keV. The splitting has the sign of eQVzz, for the excited level's tabulated quadrupole moment Q of −132 mb (Stone, IAEA, INDC(NDS)-0833, 2021).", "The isomer shift is against CaSnO₃ or SnO₂, from the density at the nucleus by a straight line that is fitted to the measured shifts of 27 sites. How well it ranks similar crystals hasn't been tested.", "Spin–orbit coupling is left out, which can move the gradients at and beside Sn. In our tests it moved some heavy elements' by next to nothing, and Bi's in Bi₂Se₃ by over half."], "values": {"sites": {"Sn": {"isomer_shift_mm_per_s": 1.93, "quadrupole_splitting_mm_per_s": -0.87, "Vzz_1e21_V_per_m2": 10.2, "asymmetry": 0.33, "Vzz_axis": "along c"}}}, "structure": {"cell": {"a": 9.44, "c": 6.929}, "sites": [["La", "4d", "1/3", "2/3", 0], ["La", "6g", 0.2145, 0, 0.25], ["Sn", "6g", 0.5953, 0, 0.25], ["N", "2b", 0, 0, 0]], "relaxed_in": "r²SCAN", "starting_structure": "a calculated one from the Alexandria database"}, "ground_state": {"method": "r²SCAN", "program": "dft", "energy_above_hull_meV_per_atom": 8, "magnetic_order": "none"}, "notes_on_the_results": {"notes": ["By Löwdin's projections, Sn's valence shell holds 1.40 s and 3.17 p electrons, of which the p orbital along the axis of Vzz holds 1.01 electrons, and the two across it 1.08 each on average. These counts move charge from anions to cations, so they compare only between sites with like neighbours, and to about 0.03 electron. In our tests an imbalance of under 0.2 electron followed the gradient poorly. In a few test crystals an s electron was worth about +3.6 mm/s of shift, and a p electron −0.4."]}, "run_times": {"this_property": ["r²SCAN single point with electric field gradients (18 atoms, 441 k-points): 18 s on 16 vCPUs (AMD EPYC).", "r²SCAN single point with electric field gradients (18 atoms, 189 k-points): 36 s on 4 vCPUs (AMD EPYC).", "r²SCAN single point (18 atoms, 189 k-points): 43 s on 4 vCPUs (AMD EPYC).", "Together these used 10 vCPU-minutes."]}}